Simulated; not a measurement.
{"formula": "K3Cu3As2", "space_group": "R-3m", "property": "orbital make-up of the electronic states", "method": {"name": "r²SCAN, with Löwdin's projections of the states", "program": "our DFT code", "known_error": "In our tests on 61 crystals, our DFT code and VASP agreed within 0.05 eV on a centre and 1 point on a share nine times in ten, but another choice of orbitals often changes a share by 10 to 60% of itself, and typically moves a centre by 0.1 eV, or by 0.3 for an early metal's d and 0.7 for a metal's p."}, "notes": ["Our DFT code projects the states on free atoms' orbitals, made orthogonal by Löwdin's method, and our own script averages over energy, so counts and shares are approximate.", "A shell's centre is the mean energy of the middle 80% of its filled states, over all its element's atoms, and its marks are the means around their 10% and 90% points. Its count includes its share of the bonds, so a formally empty shell has one too.", "Energies are from the valence-band top, and states are counted down to −12 eV, or −17 for K 3p, As 4s and As 4p. A shell may have gaps between its marks, so its centre is a mean and needn't be a level. Weight in a distant band can pull a mark far out, and the centre too.", "The shares of the highest filled and the lowest empty state are means over any states that are degenerate with them. Those within 0.3 eV can differ, since a flatter band nearby can outweigh that state.", "The remaining notes are on the crystal's structure and ground state.", "The gap in r²SCAN is typically 20 to 30% too narrow, by our tests."], "caution": "Some of these results are doubtful; see the notes after them.", "values": {"filled_shells": {"K 3p": {"electrons_per_atom": 6.0, "centre_eV": -14.56, "lower_mark_eV": -15.1, "upper_mark_eV": -14.3}, "Cu 3d": {"electrons_per_atom": 9.8, "centre_eV": -1.99, "lower_mark_eV": -3.0, "upper_mark_eV": -1.1}, "As 4s": {"electrons_per_atom": 1.7, "centre_eV": -10.21, "lower_mark_eV": -10.6, "upper_mark_eV": -6.5}, "As 4p": {"electrons_per_atom": 4.5, "centre_eV": -1.94, "lower_mark_eV": -3.7, "upper_mark_eV": -0.3}}, "shares_within_0.3_eV_of_the_valence_band_top_percent": {"As 4p": 48, "Cu 3d": 40, "the rest": 12}, "shares_within_0.3_eV_of_the_conduction_band_bottom_percent": {"As 4p": 7, "Cu 3d": 2, "As 4s": 1, "the rest": 90}, "shares_of_the_highest_filled_state_percent": {"Cu 3d": 50, "As 4p": 33, "the rest": 17}, "shares_of_the_lowest_empty_state_percent": {"As 4p": 4, "Cu 3d": 2, "the rest": 94}}, "structure": {"cell": {"a": 5.749, "c": 20.505}, "sites": [["K", "3a", 0, 0, 0], ["K", "6c", 0, 0, 0.4105], ["Cu", "9d", 0.5, 0, 0.5], ["As", "6c", 0, 0, 0.2469]], "relaxed_in": "r²SCAN", "starting_structure": "a calculated one from the Materials Project"}, "ground_state": {"method": "r²SCAN", "program": "our DFT code", "energy_above_hull_meV_per_atom": 0, "magnetic_order": "none"}, "notes_on_the_results": {"notes": ["The highest energy at which K 3p holds most of the states is −14.25 eV, and the next band begins 3.35 eV above that.", "The rest of the states lies in shells that aren't named, such as most elements' outer s, or in no orbital, as between the atoms. At the conduction-band bottom it is so large that the named shells are a poor description. Most metals' empty p shells aren't projected on, so their neighbours' counts and shares take in part of that weight."]}, "run_times": {"this_property": ["Our DFT code, r²SCAN single point with density of states (8 atoms, 5×5×5 k-mesh, 12×12×12 k-mesh for the density of states): 12 s on 16 vCPUs (AMD EPYC)."]}}